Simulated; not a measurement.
{"formula": "C4H5ClN2O4", "space_group": "P2_1/c", "property": "spin–orbit splittings at the band edges", "method": {"name": "r²SCAN with spin–orbit coupling", "program": "dft", "known_error": "In our tests on 11 semiconductors with no atom heavier than tellurium, r²SCAN's split-off energies were typically 5% under the measured ones (in Carrier and Wei, arXiv:cond-mat/0403409), while its gaps are usually too narrow, and its spin splittings have had only one test against measurement (Sakano et al., arXiv:1205.3005)."}, "notes": ["The bands, and so the gap, were made self-consistent with spin–orbit coupling, with no atom moved.", "The crystal has an inversion, which with time reversal keeps every level twofold, so no band's spins are split.", "Coordinates of k are in the reciprocal axes of the conventional cell.", "The remaining notes are on the crystal's structure and ground state.", "In a crystal of molecules, the gap in r²SCAN+rVV10 was typically 35 to 45% narrower than by G₀W₀ in our tests."], "values": {"r²SCAN_gap_without_the_coupling_eV": 3.39, "r²SCAN_gap_with_the_coupling_eV": 3.39, "valence_top_at": "Γ", "conduction_bottom_at": "zone-boundary point k = (0.5, 0, 0)", "valence_spin_splitting_meV": 0, "valence_spin_splitting_coefficient_α_eV_Å": 0, "conduction_spin_splitting_meV": 0, "conduction_spin_splitting_coefficient_α_eV_Å": 0}, "structure": {"cell": {"a": 5.11, "b": 8.505, "c": 15.074, "beta": 106.65}, "sites": [["C", "4e", 0.0149, 0.1026, 0.1261], ["C", "4e", 0.1351, 0.1862, 0.068], ["C", "4e", 0.1562, 0.6819, 0.3334], ["C", "4e", 0.194, 0.6584, 0.8522], ["H", "4e", 0.0555, -0.0219, 0.1373], ["H", "4e", 0.0917, 0.0274, 0.4212], ["H", "4e", 0.2582, 0.6254, 0.2882], ["H", "4e", 0.2688, 0.1299, 0.0333], ["H", "4e", 0.3227, 0.5827, 0.8249], ["O", "4e", 0.1703, 0.2241, 0.3596], ["O", "4e", 0.3955, 0.6259, 0.1392], ["O", "4e", 0.4305, 0.6376, 0.56], ["O", "4e", 0.4316, 0.1429, 0.7762], ["N", "4e", 0.0677, 0.5912, 0.9078], ["N", "4e", 0.0947, 0.162, 0.5507], ["Cl", "4e", 0.446, 0.2326, 0.8592]], "relaxed_in": "r²SCAN+rVV10", "starting_structure": "a measured one from the Crystallography Open Database"}, "ground_state": {"method": "r²SCAN+rVV10", "program": "dft", "energy_above_hull_meV_per_atom": 763, "magnetic_order": "none"}, "notes_on_the_results": {"notes": ["Without the coupling, neither edge is a threefold level that lies clear of the other bands, so no split-off energy is given.", "The remaining notes are on the crystal's structure and ground state.", "Its volume ends 8% smaller than in the measured structure from which it began. The calculation leaves out thermal and zero-point expansion."]}, "run_times": {"this_property": ["r²SCAN single point, 2 runs (64 atoms): 8 s (16 k-points) and 18 s (60 k-points) on 16 vCPUs (Intel Xeon).", "r²SCAN single point with band energies, 3 runs (64 atoms, 16 k-points): from 8 s (bands at 10 k-points) to 39 s (bands at 67 k-points) on 16 vCPUs (Intel Xeon), summing to 80 s.", "r²SCAN+SOC single point with band energies (64 atoms, 16 k-points, with a search for the band edges over many further k-points): 74 s on 16 vCPUs (Intel Xeon).", "Together these used 48 vCPU-minutes."]}}